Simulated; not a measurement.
{"material": "amorphous SiO₂/largely crystalline HfO₂ with an oxide layer of 75% Sr and 25% Ca", "family": "dipole layers between amorphous silica and largely crystalline hafnia", "design": {"dopant": "Sr", "codopant": "Ca", "share": 25}, "added_cations_1e14_per_cm2": {"Ca": 1.81, "Sr": 5.44}, "method": "Learned potentials made this structure. NEP89 quenched the two films, and PET-MAD relaxed them, and then, with every mass set to 25 u, melted the middle of the stack at 5000 K, held it at 3200 K for 4.5 ps, cooled it to 1400 K in 9 ps and then to 100 K, and relaxed it. r²SCAN at 500 eV (PAW, Γ point, dipole correction) then relaxed it for up to 12 steps, towards 0.12 eV/Å. Atoms tagged 0 stayed where the potentials put them, and those tagged 2 moved as one body. The undoped stacks' and crystalline oxides' values were calculated beforehand in the DFT code, with the same PAW files. A threshold shift is the vacuum step of a blank, which is the same stack with a layer of HfO₂, less this stack's.", "check_against_measurements": "This method missed its check: for six elements, differences between mean shifts were 0.32 V off, where 0.25 was allowed and predicting no change gives 0.44. That supports a large change's direction, and not its size. The other quantities are unchecked. No measured shift was compared for Ca. Measured with Sr alone, in other stacks: the most negative of five caps of unknown dose (Kirsch et al., Applied Physics Letters, 2008), whose shifts were 0.25 to 0.6 V in size (Sivasubramani et al., VLSI Symposium 2007).", "limits": "There is no silicon channel, gate metal or fixed charge, and the layer was put at the interface by hand. The potentials have no explicit long-range electrostatics. PET-MAD's energies favour large dipoles more than r²SCAN's do, so it probably exaggerates differences between layers. The slab's free faces can set its gap. The melt's height is fixed by an assumed volume for each oxide, which the added thickness mostly repeats.", "note": "This is one small glass. Its step scatters from glass to glass by 0.6 to 1.2 V, depending on the layer, so only the mean of many is a prediction. A state's shares are as the DFT code divides it among the atoms, and another division would give other shares.", "zero_of_the_shifts": "The blank only adds HfO₂ to HfO₂, which should shift nothing, yet its vacuum step lies 0.26 ± 0.05 V from that of the stack with no layer, for an unknown cause. So the zero of these shifts is unsure by about that much, and those from the blank were mostly more negative than the measured ones.", "threshold_shift_of_all_cells_V": {"mean": -1.085, "standard_error": 0.088, "cells": 127, "mean_from_the_stack_with_no_layer": -0.816}, "r2SCAN": {"vacuum_step_hafnia_less_silica_eV": -0.48, "slab_gap_eV": 3.941, "highest_filled_state_shares": {"Si": 0.0, "O": 0.94, "Hf": 0.03, "Sr": 0.02, "Ca": 0.0}, "lowest_empty_state_shares": {"Si": 0.02, "O": 0.48, "Hf": 0.46, "Sr": 0.03, "Ca": 0.02}, "threshold_shift_V": -1.06, "largest_force_left_eV_per_angstrom": 0.12, "dopants": {"Ca": {"effective_coordination_number": 3.83, "oxygen_bond_angstrom": 2.3, "share_of_its_oxygens_on_Si": 0.5, "share_of_its_oxygens_on_Hf": 0.5}, "Sr": {"effective_coordination_number": 5.45, "oxygen_bond_angstrom": 2.551, "share_of_its_oxygens_on_Si": 0.45, "share_of_its_oxygens_on_Hf": 0.71}}, "Si_O_Si_bridges": 41, "oxygens_on_one_Si": 14, "O_O_bonds": 0}, "structure_from_the_learned_potentials": {"cell_angstrom": [10.5, 10.5, 30.0], "elements": "Si O Si O O O O Si Si Si O Si Si O O O O O Si O O O Si Si O O Si O O Si Si O Si O O O O O Si O O Si O O O O O Si Si O O O O Si Si O O O O O O Si Si O O O O Si O Si O O O Hf Hf O Hf Hf O Hf Hf O O O O O O O O O Hf Hf Hf O O O O O O O Hf Hf Hf Hf O O O O Hf O O O Hf O O Hf O O O O O Hf O O O O O Hf O O O O Hf O Hf Hf Hf Hf O O O O O Hf Sr O Sr O Sr O O Ca Ca Sr O O O Sr O Sr", "tags": "1111100100001101100111010101011000010011100001010010110000011100101110112221112112112111112221111212111212121111121222121121221211121111121112211111111111111111", "positions_angstrom": [[6.588, 6.871, 10.168], [0.233, 0.387, 12.561], [1.91, 4.31, 11.013], [3.312, 2.18, 14.316], [7.286, 0.329, 10.263], [4.228, 0.771, 6.402], [3.615, 0.023, 8.757], [10.086, 6.121, 10.484], [8.544, 1.323, 6.518], [1.654, 8.799, 7.023], [7.317, 7.693, 6.5], [6.32, 3.353, 6.555], [8.596, 3.454, 11.016], [7.384, 2.925, 10.151], [10.498, 6.438, 8.944], [4.912, 6.893, 9.974], [7.966, 3.717, 12.49], [3.289, 8.769, 6.854], [4.272, 9.977, 7.372], [6.84, 5.946, 11.496], [9.88, 2.418, 11.105], [9.615, 7.333, 11.337], [1.027, 1.058, 6.234], [5.858, 2.933, 9.604], [3.034, 5.487, 8.42], [4.812, 2.122, 10.454], [7.544, 6.204, 7.142], [0.861, 5.47, 11.403], [8.376, 9.32, 8.383], [6.933, 9.82, 11.49], [9.465, 10.356, 13.435], [3.107, 3.1, 7.529], [0.102, 6.146, 7.364], [7.594, 2.522, 5.97], [7.888, 10.376, 6.103], [9.882, 9.114, 14.39], [9.104, 5.886, 6.835], [1.35, 9.315, 8.564], [2.205, 3.274, 13.785], [9.89, 0.008, 10.121], [9.136, 4.805, 10.344], [2.081, 4.222, 8.064], [1.308, 1.248, 7.839], [0.946, 4.78, 7.056], [2.177, 1.953, 5.456], [2.047, 3.139, 12.141], [8.712, 1.345, 8.163], [7.419, 5.228, 12.912], [7.343, 9.203, 7.103], [6.665, 4.953, 6.562], [5.68, 10.284, 12.339], [1.139, 9.95, 5.976], [4.799, 9.248, 15.158], [4.151, 5.496, 9.599], [8.544, 0.18, 9.287], [5.803, 9.532, 7.494], [6.145, 2.661, 8.033], [0.892, 7.412, 6.714], [7.179, 6.339, 8.721], [9.052, 0.911, 14.603], [1.562, 3.72, 9.543], [0.173, 1.012, 11.08], [2.012, 0.276, 8.951], [4.918, 3.121, 5.718], [3.34, 5.122, 10.99], [10.025, 1.533, 5.874], [1.723, 0.859, 10.459], [3.311, 9.008, 14.565], [5.349, 4.485, 9.458], [3.613, 2.255, 6.229], [6.821, 8.367, 10.744], [8.637, 5.785, 13.759], [2.029, 9.58, 22.695], [9.035, 7.908, 23.826], [0.296, 5.472, 22.217], [0.291, 6.792, 19.97], [9.0, 2.595, 21.542], [10.397, 6.536, 17.826], [9.044, 4.482, 22.723], [6.086, 4.594, 15.81], [5.521, 7.899, 20.061], [7.286, 6.664, 23.954], [6.278, 4.051, 17.853], [7.299, 1.164, 21.459], [5.533, 1.516, 23.4], [0.376, 0.925, 17.086], [5.212, 9.531, 18.612], [2.1, 6.968, 17.933], [3.76, 8.847, 20.541], [6.988, 2.932, 15.364], [3.776, 0.181, 23.233], [7.277, 0.18, 23.244], [5.532, 7.917, 23.819], [9.671, 9.723, 19.48], [3.792, 3.58, 21.154], [2.378, 3.576, 16.818], [2.105, 1.817, 19.607], [3.788, 9.103, 24.536], [7.154, 8.963, 20.409], [9.036, 1.512, 23.416], [2.102, 8.999, 17.071], [9.553, 10.098, 16.18], [0.291, 0.856, 19.327], [3.796, 5.475, 22.216], [3.685, 6.145, 20.224], [2.034, 1.516, 23.398], [7.273, 3.632, 21.078], [2.024, 7.01, 22.019], [7.432, 5.546, 18.381], [3.716, 0.99, 21.435], [7.699, 10.014, 16.661], [4.344, 5.391, 16.376], [2.039, 2.568, 21.61], [5.546, 4.489, 22.713], [5.191, 1.782, 19.592], [0.275, 0.178, 23.243], [5.526, 7.009, 22.013], [3.785, 6.662, 23.956], [9.241, 2.017, 19.545], [0.281, 9.098, 24.544], [0.204, 8.559, 16.896], [3.788, 0.262, 19.435], [7.275, 9.101, 24.544], [2.535, 4.875, 14.059], [2.045, 4.486, 22.714], [0.286, 6.658, 23.963], [9.35, 4.886, 18.013], [7.3, 5.473, 22.215], [0.317, 3.657, 21.153], [5.776, 6.856, 18.43], [0.427, 5.836, 15.981], [5.534, 9.581, 22.684], [2.147, 1.703, 16.108], [8.652, 7.43, 18.302], [2.446, 5.529, 16.01], [8.863, 8.051, 20.213], [5.583, 2.516, 21.565], [2.031, 7.912, 23.824], [8.195, 9.942, 12.539], [7.411, 6.25, 20.332], [0.328, 1.052, 21.411], [9.038, 7.005, 22.018], [9.029, 9.576, 22.698], [2.269, 7.569, 20.031], [7.248, 0.562, 19.027], [3.162, 8.769, 13.001], [4.046, 3.987, 18.71], [1.888, 9.465, 19.034], [9.32, 3.865, 15.478], [6.028, 5.224, 13.777], [0.91, 2.787, 14.629], [3.799, 0.815, 11.822], [6.194, 8.236, 16.753], [4.372, 6.651, 12.699], [2.221, 10.1, 15.242], [2.723, 7.649, 15.416], [3.156, 0.54, 17.411], [0.108, 7.001, 13.51], [7.324, 6.002, 16.353], [6.433, 0.745, 14.662]]}, "structure_after_r2SCAN": {"cell_angstrom": [10.5, 10.5, 30.0], "elements": "Si O Si O O O O Si Si Si O Si Si O O O O O Si O O O Si Si O O Si O O Si Si O Si O O O O O Si O O Si O O O O O Si Si O O O O Si Si O O O O O O Si Si O O O O Si O Si O O O Hf Hf O Hf Hf O Hf Hf O O O O O O O O O Hf Hf Hf O O O O O O O Hf Hf Hf Hf O O O O Hf O O O Hf O O Hf O O O O O Hf O O O O O Hf O O O O Hf O Hf Hf Hf Hf O O O O O Hf Sr O Sr O Sr O O Ca Ca Sr O O O Sr O Sr", "tags": "1111100100001101100111010101011000010011100001010010110000011100101110112221112112112111112221111212111212121111121222121121221211121111121112211111111111111111", "positions_angstrom": [[6.58, 6.892, 10.16], [0.226, 0.402, 12.552], [1.897, 4.338, 11.008], [3.285, 2.27, 14.338], [7.269, 0.343, 10.233], [4.228, 0.771, 6.402], [3.615, 0.023, 8.757], [10.059, 6.123, 10.475], [8.544, 1.323, 6.518], [1.654, 8.799, 7.023], [7.317, 7.693, 6.5], [6.32, 3.353, 6.555], [8.58, 3.465, 11.008], [7.366, 2.929, 10.153], [10.498, 6.438, 8.944], [4.906, 6.907, 9.951], [7.946, 3.745, 12.474], [3.289, 8.769, 6.854], [4.272, 9.977, 7.372], [6.836, 5.964, 11.473], [9.862, 2.427, 11.096], [9.567, 7.338, 11.311], [1.027, 1.058, 6.234], [5.843, 2.936, 9.604], [3.034, 5.487, 8.42], [4.79, 2.129, 10.445], [7.544, 6.204, 7.142], [0.832, 5.482, 11.394], [8.376, 9.32, 8.383], [6.907, 9.848, 11.467], [9.442, 10.381, 13.408], [3.107, 3.1, 7.529], [0.102, 6.146, 7.364], [7.594, 2.522, 5.97], [7.888, 10.376, 6.103], [9.837, 9.139, 14.367], [9.104, 5.886, 6.835], [1.35, 9.315, 8.564], [2.173, 3.346, 13.784], [9.889, 0.01, 10.118], [9.125, 4.8, 10.314], [2.081, 4.222, 8.064], [1.308, 1.248, 7.839], [0.946, 4.78, 7.056], [2.177, 1.953, 5.456], [2.038, 3.173, 12.139], [8.712, 1.345, 8.163], [7.391, 5.254, 12.892], [7.343, 9.203, 7.103], [6.665, 4.953, 6.562], [5.658, 10.318, 12.316], [1.139, 9.95, 5.976], [4.77, 9.366, 15.126], [4.147, 5.507, 9.6], [8.544, 0.18, 9.287], [5.803, 9.532, 7.494], [6.145, 2.661, 8.033], [0.892, 7.412, 6.714], [7.179, 6.339, 8.721], [9.016, 0.946, 14.56], [1.564, 3.728, 9.542], [0.165, 1.025, 11.072], [2.012, 0.276, 8.951], [4.918, 3.121, 5.718], [3.322, 5.16, 10.986], [10.025, 1.533, 5.874], [1.712, 0.876, 10.45], [3.282, 9.097, 14.552], [5.335, 4.488, 9.462], [3.613, 2.255, 6.229], [6.792, 8.391, 10.733], [8.608, 5.811, 13.742], [1.961, 9.614, 22.66], [8.967, 7.943, 23.79], [0.228, 5.506, 22.182], [0.222, 6.857, 19.918], [8.93, 2.632, 21.52], [10.333, 6.621, 17.785], [8.977, 4.517, 22.688], [6.044, 4.65, 15.776], [5.446, 7.947, 20.034], [7.218, 6.698, 23.918], [6.242, 4.11, 17.809], [7.228, 1.204, 21.427], [5.466, 1.55, 23.365], [0.308, 0.993, 17.054], [5.125, 9.577, 18.58], [2.055, 7.026, 17.889], [3.687, 8.898, 20.525], [6.965, 3.0, 15.324], [3.708, 0.215, 23.197], [7.21, 0.214, 23.209], [5.465, 7.951, 23.784], [9.608, 9.765, 19.46], [3.725, 3.627, 21.124], [2.28, 3.661, 16.819], [2.039, 1.865, 19.587], [3.72, 9.137, 24.5], [7.084, 9.005, 20.37], [8.968, 1.547, 23.381], [2.063, 9.067, 17.049], [9.502, 10.158, 16.149], [0.225, 0.898, 19.304], [3.728, 5.509, 22.181], [3.626, 6.198, 20.185], [1.967, 1.551, 23.363], [7.203, 3.67, 21.049], [1.956, 7.044, 21.984], [7.378, 5.615, 18.336], [3.65, 1.038, 21.407], [7.656, 10.089, 16.639], [4.285, 5.394, 16.328], [1.973, 2.608, 21.585], [5.478, 4.523, 22.678], [5.123, 1.834, 19.561], [0.207, 0.213, 23.208], [5.458, 7.043, 21.978], [3.718, 6.696, 23.921], [9.175, 2.057, 19.522], [0.213, 9.133, 24.509], [0.166, 8.631, 16.864], [3.713, 0.32, 19.416], [7.207, 9.136, 24.509], [2.478, 4.952, 14.041], [1.977, 4.521, 22.679], [0.218, 6.692, 23.927], [9.299, 4.963, 17.953], [7.233, 5.507, 22.18], [0.246, 3.701, 21.123], [5.716, 6.915, 18.396], [0.376, 5.928, 15.931], [5.467, 9.616, 22.648], [2.081, 1.783, 16.11], [8.585, 7.497, 18.256], [2.39, 5.612, 16.006], [8.792, 8.094, 20.183], [5.514, 2.556, 21.546], [1.964, 7.946, 23.789], [8.182, 9.972, 12.498], [7.357, 6.29, 20.293], [0.264, 1.091, 21.381], [8.971, 7.04, 21.982], [8.961, 9.61, 22.663], [2.208, 7.618, 20.004], [7.18, 0.615, 19.0], [3.133, 8.858, 12.985], [4.0, 4.026, 18.678], [1.822, 9.527, 19.01], [9.29, 3.94, 15.474], [5.99, 5.27, 13.738], [0.865, 2.847, 14.596], [3.765, 0.848, 11.844], [6.117, 8.33, 16.744], [4.333, 6.723, 12.697], [2.174, 10.169, 15.222], [2.735, 7.73, 15.407], [3.091, 0.619, 17.394], [0.078, 7.03, 13.49], [7.258, 6.078, 16.308], [6.422, 0.825, 14.624]]}, "run_times": ["melt and quench of 2 cells with the learned potential PET-MAD, 64 runs (160 atoms): 2,532 to 5,174 s each on 4 vCPUs (AMD EPYC, Intel Xeon).", "r²SCAN relaxation, 127 runs (160 atoms): 103 to 1,049 s each on 16 vCPUs (AMD EPYC, Intel Xeon).", "HSE06 single point, 4 runs (160 atoms): 415 to 643 s each on 16 vCPUs (AMD EPYC)."]}